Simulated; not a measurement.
{"formula": "Sc2ZrRu5Si2", "space_group": "P4/mbm", "property": "Mössbauer parameters", "of": {"nucleus": "99Ru"}, "method": {"name": "r²SCAN", "program": "dft", "known_error": "In our tests its isomer shifts missed 11 measured ones by 0.06 mm/s on average, of a range of 1.9."}, "notes": ["The parameters are for atoms at rest. Velocities are for the γ ray of 89.4 keV. The coupling is eQVzz, for the excited level's tabulated quadrupole moment Q of +231 mb (Stone, IAEA, INDC(NDS)-0833, 2021). A site's number counts its element's sites in the structure's order.", "The isomer shift is against Ru metal, from the density at the nucleus by a straight line that is fitted to the measured shifts of 11 sites. Four of those are complex ions, which we calculated in salts of our own choice. We haven't compared this nucleus's calculated couplings with measured ones."], "structure": {"cell": {"a": 9.834, "c": 3.23}, "sites": [["Sc", "4g", 0.1725, 0.6725, 0], ["Zr", "2a", 0, 0, 0], ["Ru", "2c", 0, 0.5, 0.5], ["Ru", "8j", 0.0707, 0.2109, 0.5], ["Si", "4g", 0.3731, 0.8731, 0]], "relaxed_in": "r²SCAN", "starting_structure": "a calculated one from the Alexandria database"}, "values": {"sites": {"Ru1": {"isomer_shift_mm_per_s": -0.28, "quadrupole_coupling_mm_per_s": 0.66, "Vzz_1e21_V_per_m2": 8.51, "asymmetry": 0.43, "Vzz_axis": "along c"}, "Ru2": {"isomer_shift_mm_per_s": -0.27, "quadrupole_coupling_mm_per_s": -0.43, "Vzz_1e21_V_per_m2": -5.53, "asymmetry": 0.66, "Vzz_axis": "at right angles to c"}}, "mean_isomer_shift_mm_per_s": -0.27}, "ground_state": {"method": "r²SCAN", "program": "dft", "energy_above_hull_meV_per_atom": 23, "magnetic_order": "none"}, "notes_on_the_results": {"notes": ["At Ru2, a coarser mesh of k-points changes the quadrupole coupling by 0.03 mm/s.", "By Löwdin's projections, Ru1's d orbitals hold 7.59 electrons, and dxy + dx²−y² − (dxz + dyz)/2 − dz² is +0.15, with z along the axis of Vzz; Ru2's d orbitals hold 7.54 electrons, and dxy + dx²−y² − (dxz + dyz)/2 − dz² is −0.18, with z along the axis of Vzz. These counts move charge from anions to cations, so they compare only between sites with like neighbours, and to about 0.03 electron. A positive imbalance makes Vzz more positive, but uneven p orbitals, which aren't counted, often outweigh it."]}, "run_times": {"this_property": ["r²SCAN single point with electric field gradients, 2 runs (20 atoms): 15 s (600 k-points) and 18 s (288 k-points) on 16 vCPUs.", "r²SCAN single point (20 atoms, 288 k-points): 21 s on 16 vCPUs (Intel Xeon).", "Together these used 14 vCPU-minutes."]}}